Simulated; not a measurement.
{"formula": "BiScO3", "space_group": "R3m", "property": "dielectric response", "method": {"name": "r²SCAN perturbation theory, at 0 K", "program": "dft", "known_error": "In our tests of r²SCAN on salts of Pb or Bi, without spin–orbit coupling, the static permittivity was typically 17% from the measured one and up to 68% (12 crystals), and no electronic permittivity under 10 was compared with a measurement."}, "notes": ["r²SCAN can greatly overstate the polar distortion of a salt of Pb or Bi, and the frequencies and the static permittivity may then be well off.", "The indices and the reflectance, at normal incidence, hold well below the gap and above the vibrations, and the polarisability is by Clausius and Mossotti's relation. A single permittivity is a mean over directions, and the single index and the reflectance follow from the mean electronic permittivity. The principal indices are listed lowest first, and the birefringence is their spread.", "Tensors have x along a and y in the plane of a and b, and a Born tensor is that of the atom at its site's listed position, with a row for each direction of the field.", "The listed frequencies are harmonic, at Γ and transverse, with each degenerate set given once. Stability away from Γ wasn't calculated.", "The static permittivity is for a cell that keeps its shape, so it leaves out any part from a piezoelectric strain.", "The remaining notes are on the crystal's structure and ground state.", "With spin–orbit coupling a gap in r²SCAN is usually too narrow, so it needn't be nearer the real one than the gap without."], "caution": "Some of these results are doubtful; see the notes after them.", "values": {"static_permittivity": 15.3, "electronic_permittivity": 4.79, "ionic_permittivity": 10.6, "refractive_index": 2.19, "principal_refractive_indices": [2.138, 2.212, 2.212], "birefringence": 0.074, "reflectance_below_the_gap": 0.139, "electronic_polarisability_Å3_per_formula_unit": 9.77, "static_permittivity_tensor": [[17.7, 0, 0], [0, 17.7, 0], [0, 0, 10.5]], "electronic_permittivity_tensor": [[4.89, 0, 0], [0, 4.89, 0], [0, 0, 4.57]], "born_charges_e": [{"site": "Bi", "mean": 3.66, "tensor": [[3.73, 0, 0], [0, 3.73, 0], [0, 0, 3.53]]}, {"site": "Sc", "mean": 3.93, "tensor": [[4.12, 0, 0], [0, 4.12, 0], [0, 0, 3.56]]}, {"site": "O", "mean": -2.53, "tensor": [[-3.07, 0.78, 0.09], [0.78, -2.17, -0.05], [0.24, -0.14, -2.36]]}], "infrared_active_frequencies_cm-1": [156, 236, 284, 394, 424, 502, 617], "permittivity_that_each_adds": [2.99, 0.0, 3.5, 1.97, 0.52, 1.56, 0.02], "other_optical_frequencies_cm-1": [155], "highest_polar_longitudinal_frequency_cm-1": 671}, "structure": {"cell": {"a": 5.847, "c": 7.436}, "sites": [["Bi", "3a", 0, 0, 0], ["Sc", "3a", 0, 0, 0.4091], ["O", "9b", 0.1545, 0.8455, 0.198]], "relaxed_in": "r²SCAN", "starting_structure": "a calculated one from the Open Quantum Materials Database"}, "ground_state": {"method": "r²SCAN", "program": "dft", "energy_above_hull_meV_per_atom": 47, "magnetic_order": "none"}, "notes_on_the_results": {"notes": ["The k-mesh may be coarse for the vibrations. It wasn't refined further, since a small error in their forces would change the static permittivity by under 4%.", "Of the 10.6 that the ions add to the mean permittivity, 3.50 comes from the vibration at 284 cm⁻¹ (kinetic energy 51% O and 49% Sc), 2.99 from that at 156 cm⁻¹ (46% O, 27% Bi and 27% Sc) and 1.97 from that at 394 cm⁻¹ (76% O and 19% Sc). The polar vibrations' mean frequency, weighted by what each adds and taken over inverse squares, is 237 cm⁻¹.", "The lowest optical vibration's kinetic energy is 100% O, and the highest one's 97% O.", "The remaining notes are on the crystal's structure and ground state.", "Another structure of this formula, one from the Materials Project in space group C2/c, lies 22 meV per atom below the crystal.", "Without spin–orbit coupling, a wide gap in r²SCAN of an oxide of Bi is typically within about 10% of the measured edge of absorption."]}, "run_times": {"this_property": ["r²SCAN DFPT Γ-point phonons, permittivity and Born charges with their ground state (5 atoms, 128 k-points, further k-points of its own for the field's response): 29 s on 4 vCPUs (Intel Xeon)."]}}